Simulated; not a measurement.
{"formula": "Zr3Ni2Si3", "space_group": "Cmcm", "property": "optical response and colour of a metal", "method": {"name": "r²SCAN", "program": "dft", "known_error": "In our tests on 21 metals, its reflectance near 633 nm missed the measured one by 4 percentage points in the median, but by 19 to 28 in copper, TiN and AuAl₂, and in an earlier test by 38 in VN."}, "notes": ["The spectrum is that of independent particles, without local fields or spin–orbit coupling. The free electrons' damping isn't calculated, but taken as 0.1 eV. The transitions between bands are smeared by 0.1 eV, and their lifetimes, which would smooth peaks and dips, are left out.", "A reflectance is a flat surface's at normal incidence, and the colour is that of its mirror reflection in daylight. They and ε are means over polarisations. The film is free-standing and has that mean ε, and the sunlight is AM1.5G. The sphere is far smaller than the wavelength, and a value for a range is a mean over photon energy.", "The lowest plasmon is taken as the first energy at which ε₁ rises through zero with an ε₂ under 2, or under 5 if that zero is sharp. The strongest peak of energy loss can lie far higher. Over 8 eV ε₁ often grazes zero, so the plasmon can be many eV wide, and another zero could have counted. Its energy hasn't been tested against measurement."], "values": {"unscreened_plasma_energy_of_free_electrons_eV": 3.15, "least_unscreened_plasma_energy_over_polarisations_eV": 2.53, "polarisation_of_plasmon_and_onset": "along b", "lowest_plasmon_eV": 18.29, "interband_onset_eV": null, "reflectance_percent": {"450 nm": 46, "550 nm": 49, "633 nm": 49, "650 nm": 49}, "permittivity_at_633_nm": {"ε1": 5.7, "ε2": 19}, "interband_ε2": {"0.5 eV": 32, "0.75 eV": 32, "1 eV": 28, "1.25 eV": 26, "1.5 eV": 23, "2 eV": 19, "3 eV": 14, "5 eV": 10}, "colour_CIELAB": {"L*": 75, "a*": 0, "b*": 3, "C*": 3}, "sunlight_absorbed_by_an_opaque_piece_percent": 49, "daylight_through_a_10_nm_film_percent": 25, "width_of_hyperbolic_range_eV": 0.0, "absorption_of_a_small_sphere_in_water_um2_per_um3": {"400 to 700 nm": 13, "700 to 1350 nm": 5.2}, "mean_interband_ε2_from_800_to_2500_nm": 28}, "structure": {"cell": {"a": 3.855, "b": 9.928, "c": 13.009}, "sites": [["Zr", "4c", 0, 0.1339, 0.25], ["Zr", "8f", 0, 0.4254, 0.117], ["Ni", "8f", 0, 0.2815, 0.5866], ["Si", "4c", 0, 0.8367, 0.25], ["Si", "8f", 0, 0.1119, 0.0407]], "relaxed_in": "r²SCAN", "starting_structure": "a calculated one from the Open Quantum Materials Database"}, "ground_state": {"method": "r²SCAN", "program": "dft", "energy_above_hull_meV_per_atom": 0, "magnetic_order": "none"}, "notes_on_the_results": {"notes": ["The free electrons' plasma energy is 3.15 eV (2.5 along a, 3.5 along b and 3.3 along c). The plasmon is given for light polarised along b, where the crystal conducts best. That polarisation's ε₁ first rises through zero at 0.76 eV, but with an ε₂ of 27 that is too damped to count as a plasmon. The lowest zero that is sharp, or has little loss, is the plasmon at 18.29 eV.", "For light polarised along b, the ε₂ of the transitions between bands is already over 1 at 0.3 eV, the lowest energy that is looked at, so no onset is given. A clear window, in which it stays under 1 just above the plasmon, is looked for only where the plasmon lies under 5 eV.", "At 633 nm, depending on the polarisation, it reflects 48% along a, 46% along b and 53% along c, a contrast of 7 points.", "The absorption of a small sphere of it in water has no strong, clear peak between 0.5 and 5 eV, but rises to 42 μm² per μm³ by 5 eV. The sphere's plasmon needs ε₁ near −3.5 and a small ε₂.", "From 5.58 eV to 6.16 eV, ε₁ is negative for one polarisation and positive for another, and that is the widest of several such stretches. But to count as hyperbolic it has to be larger in size than ε₂ in both, and no such range is 0.05 eV wide. Within that stretch it comes nearest at 5.88 eV, where ε is 0.86 + 10i along a, 0.13 + 9.4i along b and −0.42 + 9.1i along c."]}, "run_times": {"this_property": ["r²SCAN single point with independent-particle optics (16 atoms, 288 k-points, 144-point k-mesh for the optics, 212 bands, k·p interpolation between the k-points): 56 s on 16 vCPUs (AMD EPYC)."]}}